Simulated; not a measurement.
{"formula": "Y2Ru2Al", "space_group": "Immm", "property": "orbital make-up of the electronic states", "method": {"name": "r²SCAN, with Löwdin's projections of the states", "program": "our DFT code", "known_error": "In our tests on 61 crystals, our DFT code and VASP agreed within 0.05 eV on a centre and 1 point on a share nine times in ten, but another choice of orbitals often changes a share by 10 to 60% of itself, and typically moves a centre by 0.1 eV, or by 0.3 for an early metal's d and 0.7 for a metal's p."}, "notes": ["Our DFT code projects the states on free atoms' orbitals, made orthogonal by Löwdin's method, and our own script averages over energy, so counts and shares are approximate.", "A shell's centre is the mean energy of the middle 80% of its filled states, over all its element's atoms, and its marks are the means around their 10% and 90% points. Its count includes its share of the bonds, so a formally empty shell has one too.", "Energies are from the Fermi level, and states are counted down to −12 eV, or −17 for Y 4d and Al 3p. A shell may have gaps between its marks, so its centre is a mean and needn't be a level. Weight in a distant band can pull a mark far out, and the centre too.", "Densities of states are of both spins, and are converged to about 5%, except beside narrow peaks and in dips. Those at the Fermi level are averaged over about 0.1 eV, so beside a steep edge they take in its tail.", "The rest of the states lies in shells that aren't named, such as most elements' outer s, or in no orbital, as between the atoms. Most metals' empty p shells aren't projected on, so their neighbours' counts and shares take in part of that weight.", "The d shell of Y is wide enough to take in part of the neighbours' states, so its weight in the filled states and at the Fermi level can be too high."], "caution": "The crystal's structure or ground state is in some doubt; see the notes after the results.", "structure": {"cell": {"a": 4.066, "b": 5.767, "c": 8.543}, "sites": [["Y", "4i", 0, 0, 0.2941], ["Ru", "4g", 0, 0.2746, 0], ["Al", "2b", 0, 0.5, 0.5]], "relaxed_in": "r²SCAN", "starting_structure": "a calculated one, made by putting other elements into a structure from the Materials Project or the Crystallography Open Database and relaxing it with the learned potential PET-OMat"}, "values": {"filled_shells": {"Y 4d": {"electrons_per_atom": 1.9, "centre_eV": -2.14, "lower_mark_eV": -4.2, "upper_mark_eV": -0.5}, "Ru 4d": {"electrons_per_atom": 7.6, "centre_eV": -1.93, "lower_mark_eV": -3.3, "upper_mark_eV": -0.6}, "Al 3p": {"electrons_per_atom": 2.0, "centre_eV": -2.7, "lower_mark_eV": -4.0, "upper_mark_eV": -0.8}}, "states_at_the_fermi_level_per_eV_per_atom": 0.68, "mean_states_per_eV_per_atom_in_ranges_from_the_fermi_level": {"−1.5 to 0 eV": 1.03, "−0.3 to 0 eV": 0.89, "0 to 0.3 eV": 0.54, "0 to 1.5 eV": 0.74}, "shares_at_the_fermi_level_percent": {"Ru 4d": 54, "Y 4d": 26, "Al 3p": 6, "the rest": 14}, "states_at_the_fermi_level_per_eV_per_atom_of_its_element": {"Y 4d": 0.44, "Ru 4d": 0.92, "Al 3p": 0.22}}, "ground_state": {"method": "r²SCAN", "program": "our DFT code", "energy_above_hull_meV_per_atom": 0, "magnetic_order": "none"}, "notes_on_the_results": {"notes": ["Within 1.5 eV of the Fermi level the density of states, per eV and atom and averaged over about 0.1 eV, is highest (1.66) at −1.25 eV. Within 1.5 eV of the Fermi level it is lowest (0.52) at +0.20 eV.", "The remaining notes are on the crystal's structure and ground state.", "Learned potentials relaxed some other structures of this formula and put them higher, and DFT didn't calculate them, so one may still be lower."]}, "run_times": {"this_property": ["Our DFT code, r²SCAN single point with density of states (5 atoms, 11×11×11 k-mesh, 20×20×20 k-mesh for the density of states): 25 s on 16 vCPUs (AMD EPYC)."]}}